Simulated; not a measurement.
{"formula": "TiCoRhIr", "space_group": "Pmmm", "property": "Bader charges", "method": {"name": "r²SCAN, with Bader's analysis of the density", "program": "our DFT code", "known_error": "In our tests on over 100 crystals, our DFT code's and VASP's mean charges of an element differed by 0.01 e in the median, and by about 0.3 e at most, in perchlorates, where our DFT code's match a calculation with all the electrons."}, "notes": ["A Bader charge is not an oxidation state: in a salt it's usually smaller, and in an alloy it also counts how the atoms share the space.", "Our own script averages the atoms' charges, and gives any maximum of the density on a bond between two like atoms of a non-metal or metalloid to those atoms.", "Electrons between the atoms, as in an electride, count as an atom's unless the density has a maximum there.", "The values leave out spin–orbit coupling.", "The remaining notes are on the crystal's structure and ground state.", "r²SCAN puts the magnetic metals Cr, Fe and Co too low in energy beside many of their compounds, so one that has been made can seem unstable, most of all where that element is among its competing phases.", "r²SCAN can give a metal moments that are too large, or that the real one lacks, and can choose the wrong order."], "caution": "The crystal's structure or ground state is in some doubt; see the notes after the results.", "structure": {"cell": {"a": 3.597, "b": 3.808, "c": 3.927}, "sites": [["Ti", "1a", 0, 0, 0], ["Co", "1g", 0, 0.5, 0.5], ["Rh", "1f", 0.5, 0.5, 0], ["Ir", "1d", 0.5, 0, 0.5]], "relaxed_in": "r²SCAN", "starting_structure": "a calculated one from the Alexandria database"}, "values": {"mean_charges_e": {"Ti": 1.56, "Co": 0.14, "Rh": -0.67, "Ir": -1.03}, "mean_basin_volumes_Å3": {"Ti": 8.6, "Co": 11.1, "Rh": 15.9, "Ir": 18.2}}, "ground_state": {"method": "r²SCAN", "program": "our DFT code", "energy_above_hull_meV_per_atom": 48, "magnetic_order": "antiferromagnetic"}, "notes_on_the_results": {"notes": ["The remaining notes are on the crystal's structure and ground state.", "Against the structure on which the magnetic orders were first compared, the lowest one's relaxation strains the crystal by up to 2.9%."]}, "run_times": {"this_property": ["Our DFT code, r²SCAN single point with Bader charges (8 atoms, 1,872 k-points, spin-polarised): 38 s on 16 vCPUs (AMD EPYC)."]}}